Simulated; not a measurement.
{"formula": "Ni3Te2Se4", "space_group": "C2/m", "property": "surface energy and work function", "of": {"face": "(0 0 1)", "termination": "half a plane of Ni, with Se at 0.95 Å beneath it as cut"}, "method": {"name": "r²SCAN on a slab", "program": "dft"}, "notes": ["The cut leaves half of one plane on each side, and a face that ends in a whole plane can have very different values.", "The cut breaks 8.5 Ni–Se (2.44 to 2.52 Å) and 5.7 Te–Se (2.84 Å) bonds per nm², for the two new faces together.", "The slab is bare and stoichiometric. A learned potential (PET-OMat) chose its cut and starting positions, from which r²SCAN relaxed it.", "The values leave out spin–orbit coupling.", "The remaining notes are on the crystal's structure and ground state.", "Without a U, r²SCAN can turn an insulating sulfide or selenide with moments into a metal, as r²SCAN did GaV₄S₈ in our tests, though most such metals had no gap in HSE06 either.", "r²SCAN can give a metal moments that are too large, or that the real one lacks, and can choose the wrong order."], "caution": "Some of these results are doubtful; see the notes after them.", "structure": {"cell": {"a": 18.99, "b": 3.717, "c": 4.999, "beta": 89.78}, "sites": [["Ni", "2a", 0, 0, 0], ["Ni", "4i", 0.3468, 0, 0.4716], ["Te", "4i", 0.2117, 0, 0.2526], ["Se", "4i", 0.1185, 0, 0.8097], ["Se", "4i", 0.4609, 0, 0.695]], "relaxed_in": "r²SCAN", "starting_structure": "a calculated one from the Open Quantum Materials Database", "slab": {"atoms": 72, "thickness_A": 20.0, "surface_cell": {"a": 3.72, "b": 18.99, "gamma": 90.0}}}, "values": {"surface_energy_J_per_m2": null, "work_function_eV": null}, "ground_state": {"method": "r²SCAN", "program": "dft", "energy_above_hull_meV_per_atom": 24, "magnetic_order": "antiferromagnetic"}, "notes_on_the_results": {"notes": ["More than 3.5 Å below the face, neighbouring atoms move 0.5 Å against each other as the slab relaxes, so it may no longer be a piece of this crystal. So its figures are unreliable, and none is given as a value."], "on_the_method": {"known_error": "None applies, since it gives no value."}}, "run_times": {"this_property": ["The learned potential PET-OMat, first guess at the structure, which DFT may not use (18 atoms): 11 s on 4 vCPUs (AMD EPYC).", "The learned potential PET-OMat, screening and relaxations of candidate slabs, 3 runs (at most 96 atoms): from 53 s (1 face) to 5.7 min (13 faces) on 16 vCPUs, summing to 7.5 min.", "r²SCAN relaxation in a fixed cell, 6 runs (spin-polarised, cell with vacuum): from 2.3 min (36 atoms, 40 k-points, 5 steps) to 9.6 min (54 atoms, 20 k-points, 7 steps) on 16 vCPUs, summing to 32 min.", "r²SCAN single point, 10 runs (spin-polarised): from 80 s (18 atoms, 675 k-points) to 21 min (54 atoms, 45 k-points, cell with vacuum) on 16 vCPUs, summing to 50 min.", "Together these used 24 vCPU-hours.", "These runs were for 6 cuts of its faces together."]}}